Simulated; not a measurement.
{"material": "amorphous SiO₂/largely crystalline HfO₂ with an oxide layer of 50% Al and 50% B", "family": "dipole layers between amorphous silica and largely crystalline hafnia", "design": {"dopant": "Al", "codopant": "B", "share": 50}, "added_cations_1e14_per_cm2": {"Al": 3.63, "B": 3.63}, "method": "Learned potentials made this structure. NEP89 quenched the two films, and PET-MAD relaxed them, and then, with every mass set to 25 u, melted the middle of the stack at 5000 K, held it at 3200 K for 4.5 ps, cooled it to 1400 K in 9 ps and then to 100 K, and relaxed it. r²SCAN at 500 eV (PAW, Γ point, dipole correction) then relaxed it for up to 12 steps, towards 0.12 eV/Å. Atoms tagged 0 stayed where the potentials put them, and those tagged 2 moved as one body. The undoped stacks' and crystalline oxides' values were calculated beforehand in the DFT code, with the same PAW files. A threshold shift is the vacuum step of a blank, which is the same stack with a layer of HfO₂, less this stack's.", "check_against_measurements": "This method missed its check: for six elements, differences between mean shifts were 0.32 V off, where 0.25 was allowed and predicting no change gives 0.44. That supports a large change's direction, and not its size. The other quantities are unchecked. Measured with Al alone, in other stacks: +40 mV for each 10¹⁴/cm² (Suarez-Segovia et al., IEEE Electron Device Letters), and +0.12 V for 0.56 nm of its oxide (Zheng et al., IEEE Transactions on Electron Devices, 2022). No measured shift was compared for B.", "limits": "There is no silicon channel, gate metal or fixed charge, and the layer was put at the interface by hand. The potentials have no explicit long-range electrostatics. PET-MAD's energies favour large dipoles more than r²SCAN's do, so it probably exaggerates differences between layers. The slab's free faces can set its gap. The melt's height is fixed by an assumed volume for each oxide, which the added thickness mostly repeats.", "note": "This is one small glass. Its step scatters from glass to glass by 0.6 to 1.2 V, depending on the layer, so only the mean of many is a prediction. A state's shares are as the DFT code divides it among the atoms, and another division would give other shares.", "zero_of_the_shifts": "The blank only adds HfO₂ to HfO₂, which should shift nothing, yet its vacuum step lies 0.26 ± 0.05 V from that of the stack with no layer, for an unknown cause. So the zero of these shifts is unsure by about that much, and those from the blank were mostly more negative than the measured ones.", "threshold_shift_of_all_cells_V": {"mean": 0.003, "standard_error": 0.094, "cells": 128, "mean_from_the_stack_with_no_layer": 0.268}, "r2SCAN": {"vacuum_step_hafnia_less_silica_eV": -2.237, "slab_gap_eV": 3.929, "highest_filled_state_shares": {"O": 0.93, "Si": 0.0, "Hf": 0.05, "Al": 0.01, "B": 0.01}, "lowest_empty_state_shares": {"O": 0.38, "Si": 0.0, "Hf": 0.62, "Al": 0.0, "B": 0.0}, "threshold_shift_V": 1.47, "largest_force_left_eV_per_angstrom": 0.094, "dopants": {"Al": {"effective_coordination_number": 3.89, "oxygen_bond_angstrom": 1.771, "share_of_its_oxygens_on_Si": 0.43, "share_of_its_oxygens_on_Hf": 0.36}, "B": {"effective_coordination_number": 2.94, "oxygen_bond_angstrom": 1.376, "share_of_its_oxygens_on_Si": 0.09, "share_of_its_oxygens_on_Hf": 0.55}}, "Si_O_Si_bridges": 43, "oxygens_on_one_Si": 10, "O_O_bonds": 0}, "structure_from_the_learned_potentials": {"cell_angstrom": [10.5, 10.5, 29.0], "elements": "O Si Si O O Si Si O O Si O O O O O O Si Si O O O O O Si O O O O O Si O O Si Si Si O O O O O Si O Si O O Si O Si O O O O O O Si Si Si O Si O Si O O O O O Si Si Si O O O O O Hf O O O O O Hf O Hf O Hf O O O O Hf O O O O O Hf O Hf Hf O Hf O O Hf Hf O O O O Hf O O Hf O O Hf Hf O Hf Hf O Hf Hf O O O Hf O O O O Hf O Hf O O Hf Hf O O O O O O Al B O Al O O O O Al O O O Al O O B O B O B", "tags": "10001001011011011111001100001111101001110010110010011001110010110010011122221221212122121122222112222121121211221221121211111121211221122211111111111111111111111111", "positions_angstrom": [[10.356, 3.869, 10.182], [0.858, 0.258, 6.768], [0.683, 7.931, 6.421], [0.767, 7.976, 8.051], [5.55, 1.618, 13.486], [5.648, 7.048, 6.675], [1.409, 3.101, 6.834], [4.032, 5.182, 12.58], [6.904, 7.275, 5.623], [2.047, 2.02, 12.439], [9.821, 9.684, 12.904], [8.52, 2.298, 8.296], [2.443, 3.207, 13.475], [5.359, 10.224, 11.753], [2.857, 6.079, 8.14], [8.612, 1.418, 13.934], [3.233, 4.564, 13.844], [4.629, 0.418, 13.0], [8.531, 7.875, 11.387], [0.61, 1.382, 12.774], [10.346, 3.455, 6.575], [1.143, 9.414, 5.887], [8.562, 4.426, 16.628], [9.196, 9.339, 11.456], [4.306, 6.373, 6.019], [8.108, 4.556, 7.074], [7.948, 8.412, 7.707], [8.141, 2.042, 5.823], [8.029, 10.444, 11.305], [7.605, 2.58, 9.662], [8.711, 5.332, 11.784], [2.009, 8.151, 9.962], [4.788, 6.452, 11.829], [8.178, 8.204, 6.087], [6.538, 0.044, 10.728], [1.36, 10.481, 8.291], [1.685, 6.778, 5.893], [2.081, 2.652, 10.944], [6.351, 9.327, 9.684], [9.083, 9.272, 16.367], [8.206, 0.493, 6.376], [6.148, 6.028, 7.823], [9.443, 3.923, 11.525], [6.993, 0.261, 7.471], [1.922, 5.443, 14.459], [10.002, 0.627, 13.696], [1.627, 2.932, 8.421], [8.802, 3.104, 6.9], [10.24, 9.528, 10.2], [5.395, 8.51, 7.404], [6.852, 3.969, 9.326], [8.364, 2.771, 11.098], [4.061, 6.707, 10.419], [9.749, 0.4, 6.891], [2.838, 5.842, 6.546], [1.436, 3.704, 9.892], [7.892, 6.448, 10.982], [6.356, 6.25, 11.44], [6.639, 9.308, 8.14], [1.596, 1.596, 6.2], [0.155, 9.704, 16.265], [2.412, 4.269, 6.261], [4.688, 7.641, 12.871], [6.469, 1.46, 9.951], [9.667, 7.594, 5.897], [8.064, 9.692, 5.382], [2.64, 6.628, 9.667], [0.899, 9.18, 9.142], [7.376, 5.182, 8.392], [8.175, 6.174, 9.396], [10.265, 3.802, 12.897], [1.928, 5.239, 10.212], [4.639, 6.559, 21.807], [4.309, 8.308, 23.618], [3.16, 10.059, 23.192], [7.118, 4.809, 23.572], [8.847, 1.29, 19.93], [9.562, 8.312, 23.615], [7.16, 10.062, 21.612], [6.55, 0.645, 15.721], [0.497, 1.309, 22.085], [0.648, 10.095, 17.745], [5.753, 4.808, 22.093], [1.729, 6.397, 18.108], [3.163, 3.058, 23.189], [1.866, 4.814, 23.568], [4.524, 2.737, 17.464], [7.166, 6.553, 21.61], [4.558, 9.849, 14.315], [8.28, 9.949, 19.906], [4.636, 3.059, 21.799], [4.635, 10.062, 21.807], [9.888, 6.562, 21.802], [1.864, 1.309, 23.558], [9.561, 4.814, 23.618], [1.743, 10.01, 19.389], [8.527, 5.344, 19.534], [8.416, 6.559, 23.195], [5.751, 1.311, 22.097], [9.559, 1.305, 23.613], [8.415, 3.06, 23.2], [5.555, 1.242, 20.029], [1.911, 3.063, 21.606], [1.506, 3.151, 19.278], [6.939, 6.615, 19.408], [7.167, 3.06, 21.614], [3.318, 8.489, 19.404], [9.887, 3.063, 21.81], [0.303, 4.021, 15.973], [7.15, 9.333, 16.547], [9.881, 10.059, 21.797], [7.12, 8.309, 23.564], [8.51, 3.219, 19.593], [1.911, 10.056, 21.605], [1.915, 6.559, 21.605], [5.096, 3.104, 19.278], [10.192, 6.613, 19.294], [4.306, 1.314, 23.618], [4.907, 9.902, 19.052], [3.163, 6.558, 23.193], [4.674, 6.312, 17.911], [1.026, 6.561, 16.137], [3.264, 6.401, 19.338], [9.836, 6.654, 17.303], [0.53, 4.834, 20.007], [6.768, 8.009, 15.038], [0.502, 4.813, 22.091], [0.215, 0.347, 15.133], [1.868, 8.311, 23.562], [0.942, 1.342, 20.004], [2.156, 2.689, 17.516], [8.414, 10.058, 23.194], [7.117, 1.313, 23.573], [8.164, 6.248, 16.038], [5.877, 8.272, 20.023], [4.308, 4.805, 23.613], [0.501, 8.313, 22.087], [5.749, 8.31, 22.093], [9.873, 6.151, 14.821], [5.744, 5.002, 20.009], [7.24, 7.317, 17.512], [7.035, 10.091, 18.455], [0.625, 8.298, 20.003], [1.072, 8.426, 15.79], [5.073, 8.083, 14.458], [5.663, 4.325, 15.284], [6.0, 5.492, 16.056], [0.233, 4.632, 14.3], [4.998, 9.585, 17.057], [10.026, 3.294, 18.139], [3.146, 0.84, 12.56], [8.624, 7.948, 19.702], [6.998, 1.86, 14.45], [6.947, 3.115, 18.585], [6.659, 3.535, 14.912], [3.38, 1.327, 15.981], [4.762, 0.341, 15.827], [3.24, 4.294, 19.516], [4.224, 7.095, 15.683], [9.797, 3.879, 16.887], [3.326, 0.566, 18.937], [3.321, 2.248, 16.972], [4.314, 4.246, 15.007], [4.916, 6.345, 16.556]]}, "structure_after_r2SCAN": {"cell_angstrom": [10.5, 10.5, 29.0], "elements": "O Si Si O O Si Si O O Si O O O O O O Si Si O O O O O Si O O O O O Si O O Si Si Si O O O O O Si O Si O O Si O Si O O O O O O Si Si Si O Si O Si O O O O O Si Si Si O O O O O Hf O O O O O Hf O Hf O Hf O O O O Hf O O O O O Hf O Hf Hf O Hf O O Hf Hf O O O O Hf O O Hf O O Hf Hf O Hf Hf O Hf Hf O O O Hf O O O O Hf O Hf O O Hf Hf O O O O O O Al B O Al O O O O Al O O O Al O O B O B O B", "tags": "10001001011011011111001100001111101001110010110010011001110010110010011122221221212122121122222112222121121211221221121211111121211221122211111111111111111111111111", "positions_angstrom": [[10.473, 3.776, 10.229], [0.858, 0.258, 6.768], [0.683, 7.931, 6.421], [0.767, 7.976, 8.051], [5.842, 1.612, 13.397], [5.648, 7.048, 6.675], [1.409, 3.101, 6.834], [4.293, 5.082, 12.368], [6.904, 7.275, 5.623], [2.264, 2.086, 12.38], [10.021, 9.701, 12.865], [8.52, 2.298, 8.296], [2.599, 3.289, 13.446], [5.396, 10.196, 11.698], [2.857, 6.079, 8.14], [8.926, 1.471, 13.855], [3.55, 4.591, 13.704], [4.834, 0.45, 12.987], [8.668, 7.852, 11.389], [0.815, 1.425, 12.577], [10.346, 3.455, 6.575], [1.143, 9.414, 5.887], [9.064, 4.503, 16.485], [9.281, 9.336, 11.472], [4.306, 6.373, 6.019], [8.108, 4.556, 7.074], [7.948, 8.412, 7.707], [8.141, 2.042, 5.823], [8.064, 10.395, 11.416], [7.646, 2.601, 9.675], [8.824, 5.329, 11.742], [2.003, 8.159, 9.969], [4.942, 6.45, 11.712], [8.178, 8.204, 6.087], [6.622, 0.018, 10.733], [1.36, 10.481, 8.291], [1.685, 6.778, 5.893], [2.344, 2.724, 10.897], [6.45, 9.301, 9.695], [9.55, 9.369, 16.228], [8.206, 0.493, 6.376], [6.148, 6.028, 7.823], [9.545, 3.904, 11.543], [6.993, 0.261, 7.471], [2.315, 5.588, 14.244], [10.285, 0.668, 13.579], [1.627, 2.932, 8.421], [8.802, 3.104, 6.9], [10.239, 9.568, 10.173], [5.395, 8.51, 7.404], [6.852, 3.969, 9.326], [8.415, 2.799, 11.109], [4.098, 6.778, 10.388], [9.749, 0.4, 6.891], [2.838, 5.842, 6.546], [1.542, 3.71, 9.884], [8.038, 6.446, 10.908], [6.48, 6.279, 11.255], [6.639, 9.308, 8.14], [1.596, 1.596, 6.2], [0.62, 9.806, 16.094], [2.412, 4.269, 6.261], [4.896, 7.546, 12.858], [6.558, 1.441, 9.98], [9.667, 7.594, 5.897], [8.064, 9.692, 5.382], [2.662, 6.652, 9.66], [0.899, 9.18, 9.142], [7.376, 5.182, 8.392], [8.294, 6.14, 9.328], [10.399, 3.829, 12.905], [1.961, 5.266, 10.223], [5.277, 6.724, 21.627], [4.947, 8.473, 23.438], [3.798, 10.224, 23.012], [7.756, 4.974, 23.391], [9.439, 1.449, 19.742], [10.2, 8.477, 23.435], [7.798, 10.227, 21.432], [6.939, 0.695, 15.589], [1.134, 1.474, 21.905], [1.166, 10.218, 17.559], [6.391, 4.973, 21.913], [2.264, 6.582, 17.892], [3.801, 3.223, 23.009], [2.503, 4.979, 23.388], [5.077, 2.911, 17.273], [7.804, 6.718, 21.43], [4.848, 9.856, 14.274], [8.88, 10.107, 19.683], [5.274, 3.224, 21.619], [5.273, 10.226, 21.627], [10.526, 6.727, 21.622], [2.502, 1.474, 23.378], [10.199, 4.979, 23.438], [2.312, 10.176, 19.188], [9.117, 5.495, 19.368], [9.054, 6.724, 23.015], [6.389, 1.476, 21.916], [10.197, 1.47, 23.433], [9.053, 3.225, 23.02], [6.129, 1.413, 19.858], [2.549, 3.228, 21.425], [2.075, 3.332, 19.101], [7.489, 6.754, 19.233], [7.804, 3.224, 21.434], [3.883, 8.654, 19.294], [10.525, 3.228, 21.63], [0.834, 4.241, 15.865], [7.609, 9.401, 16.378], [10.519, 10.224, 21.617], [7.758, 8.474, 23.384], [9.03, 3.374, 19.437], [2.549, 10.221, 21.424], [2.553, 6.723, 21.425], [5.666, 3.261, 19.083], [10.734, 6.776, 19.09], [4.943, 1.478, 23.437], [5.47, 10.047, 18.935], [3.801, 6.723, 23.013], [5.234, 6.456, 17.868], [1.522, 6.663, 15.942], [3.712, 6.576, 19.206], [10.336, 6.748, 17.112], [1.184, 5.057, 19.831], [7.119, 8.087, 14.894], [1.14, 4.978, 21.91], [0.629, 0.454, 14.962], [2.506, 8.476, 23.382], [1.54, 1.502, 19.822], [2.714, 2.92, 17.336], [9.052, 10.223, 23.014], [7.755, 1.478, 23.392], [8.643, 6.302, 15.864], [6.473, 8.414, 19.861], [4.946, 4.97, 23.432], [1.138, 8.478, 21.907], [6.387, 8.475, 21.913], [10.285, 6.254, 14.637], [6.404, 5.098, 19.852], [7.764, 7.41, 17.336], [7.576, 10.216, 18.29], [1.216, 8.454, 19.822], [1.525, 8.535, 15.598], [5.401, 8.098, 14.374], [6.019, 4.398, 15.15], [6.391, 5.54, 15.948], [0.637, 4.722, 14.149], [5.477, 9.633, 16.971], [10.591, 3.478, 18.019], [3.347, 0.925, 12.64], [9.2, 8.101, 19.501], [7.309, 1.919, 14.317], [7.512, 3.232, 18.384], [7.006, 3.605, 14.752], [3.875, 1.449, 15.868], [5.177, 0.365, 15.74], [3.833, 4.465, 19.352], [4.599, 7.14, 15.659], [10.329, 4.036, 16.767], [3.899, 0.722, 18.733], [3.865, 2.42, 16.807], [4.669, 4.334, 14.842], [5.367, 6.419, 16.496]]}, "run_times": ["melt and quench of 2 cells with the learned potential PET-MAD, 64 runs (164 atoms): 2,103 to 6,297 s each on 4 vCPUs (AMD EPYC, Intel Xeon).", "r²SCAN relaxation, 128 runs (164 atoms): 118 to 925 s each on 16 vCPUs (AMD EPYC, Intel Xeon).", "HSE06 single point, 4 runs (164 atoms): 369 to 558 s each on 16 vCPUs (AMD EPYC)."]}